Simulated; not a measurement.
{"material": "amorphous SiO₂/largely crystalline HfO₂ with an oxide layer of 50% Ga and 50% Sr", "family": "dipole layers between amorphous silica and largely crystalline hafnia", "design": {"dopant": "Sr", "codopant": "Ga", "share": 50}, "added_cations_1e14_per_cm2": {"Ga": 3.63, "Sr": 3.63}, "method": "Learned potentials made this structure. NEP89 quenched the two films, and PET-MAD relaxed them, and then, with every mass set to 25 u, melted the middle of the stack at 5000 K, held it at 3200 K for 4.5 ps, cooled it to 1400 K in 9 ps and then to 100 K, and relaxed it. r²SCAN at 500 eV (PAW, Γ point, dipole correction) then relaxed it for up to 12 steps, towards 0.12 eV/Å. Atoms tagged 0 stayed where the potentials put them, and those tagged 2 moved as one body. The undoped stacks' and crystalline oxides' values were calculated beforehand in the DFT code, with the same PAW files. A threshold shift is the vacuum step of a blank, which is the same stack with a layer of HfO₂, less this stack's.", "check_against_measurements": "This method missed its check: for six elements, differences between mean shifts were 0.32 V off, where 0.25 was allowed and predicting no change gives 0.44. That supports a large change's direction, and not its size. The other quantities are unchecked. No measured shift was compared for Ga. Measured with Sr alone, in other stacks: the most negative of five caps of unknown dose (Kirsch et al., Applied Physics Letters, 2008), whose shifts were 0.25 to 0.6 V in size (Sivasubramani et al., VLSI Symposium 2007).", "limits": "There is no silicon channel, gate metal or fixed charge, and the layer was put at the interface by hand. The potentials have no explicit long-range electrostatics. PET-MAD's energies favour large dipoles more than r²SCAN's do, so it probably exaggerates differences between layers. The slab's free faces can set its gap. The melt's height is fixed by an assumed volume for each oxide, which the added thickness mostly repeats.", "note": "This is one small glass. Its step scatters from glass to glass by 0.6 to 1.2 V, depending on the layer, so only the mean of many is a prediction. A state's shares are as the DFT code divides it among the atoms, and another division would give other shares.", "zero_of_the_shifts": "The blank only adds HfO₂ to HfO₂, which should shift nothing, yet its vacuum step lies 0.26 ± 0.05 V from that of the stack with no layer, for an unknown cause. So the zero of these shifts is unsure by about that much, and those from the blank were mostly more negative than the measured ones.", "threshold_shift_of_all_cells_V": {"mean": -0.615, "standard_error": 0.08, "cells": 128, "mean_from_the_stack_with_no_layer": -0.35}, "r2SCAN": {"vacuum_step_hafnia_less_silica_eV": -1.362, "slab_gap_eV": 3.804, "highest_filled_state_shares": {"O": 0.95, "Si": 0.0, "Hf": 0.03, "Sr": 0.01, "Ga": 0.01}, "lowest_empty_state_shares": {"O": 0.39, "Si": 0.0, "Hf": 0.61, "Sr": 0.0, "Ga": 0.01}, "threshold_shift_V": 0.072, "largest_force_left_eV_per_angstrom": 0.08, "dopants": {"Ga": {"effective_coordination_number": 3.91, "oxygen_bond_angstrom": 1.843, "share_of_its_oxygens_on_Si": 0.4, "share_of_its_oxygens_on_Hf": 0.6}, "Sr": {"effective_coordination_number": 5.66, "oxygen_bond_angstrom": 2.555, "share_of_its_oxygens_on_Si": 0.57, "share_of_its_oxygens_on_Hf": 0.43}}, "Si_O_Si_bridges": 44, "oxygens_on_one_Si": 8, "O_O_bonds": 0}, "structure_from_the_learned_potentials": {"cell_angstrom": [10.5, 10.5, 29.0], "elements": "O Si O Si O O O Si Si Si Si O O O O O O O Si O O O O O O O O Si Si O O O Si Si Si Si O O O O O Si O Si Si O O Si O O O Si Si Si O O Si O O O O O O O O O O Si Si O O Si O O O Hf Hf O O O O Hf Hf O O Hf O O O Hf Hf O Hf O O O O O O Hf Hf Hf O Hf Hf O O O O O O O O O Hf Hf Hf O O O O Hf Hf O O O Hf O O Hf O Hf Hf O Hf O O O O Hf O O O O O O O Sr O Ga Sr Sr O O Ga O Ga O Ga O O Sr", "tags": "000111001000100001110011001000101100001100001110000111111100111110111110122111221122221221111121112222111211111111122221222222111121212122122222111111111111111111", "positions_angstrom": [[5.39, 8.342, 5.862], [2.246, 3.444, 5.946], [2.34, 6.485, 7.93], [2.318, 8.67, 11.602], [10.426, 5.284, 11.676], [5.85, 9.366, 13.192], [1.194, 2.421, 5.228], [0.856, 8.887, 6.444], [7.381, 3.967, 9.954], [4.861, 2.137, 6.56], [2.404, 6.354, 6.301], [0.125, 1.775, 7.553], [9.907, 8.958, 10.119], [1.341, 10.381, 6.007], [5.27, 7.155, 8.178], [6.27, 3.005, 6.572], [5.158, 4.375, 8.421], [3.807, 3.092, 10.568], [1.379, 1.13, 11.145], [6.85, 5.356, 10.676], [3.773, 2.955, 5.653], [7.704, 4.504, 8.456], [9.162, 9.672, 12.763], [2.324, 4.406, 12.99], [3.962, 6.274, 5.932], [1.108, 8.76, 8.042], [2.446, 7.882, 10.21], [6.443, 4.4, 7.425], [5.823, 9.786, 6.476], [7.312, 9.922, 5.887], [7.917, 0.042, 10.554], [1.628, 7.661, 5.706], [6.101, 5.312, 12.131], [8.345, 3.232, 12.544], [0.986, 2.712, 8.533], [5.941, 8.342, 9.033], [6.418, 5.698, 6.433], [5.719, 9.681, 8.104], [2.195, 10.231, 11.249], [0.993, 8.292, 12.496], [4.353, 1.982, 8.111], [0.433, 1.247, 6.05], [5.031, 0.62, 6.002], [8.786, 10.09, 6.439], [0.068, 9.224, 13.514], [5.363, 8.439, 10.55], [3.634, 8.219, 12.487], [1.553, 7.498, 8.943], [9.752, 8.802, 6.176], [9.444, 0.815, 5.588], [1.853, 4.984, 5.611], [3.154, 4.245, 11.597], [0.632, 5.096, 10.214], [5.295, 8.298, 12.186], [10.272, 1.064, 11.366], [1.986, 2.037, 12.325], [8.845, 0.468, 11.805], [6.287, 2.76, 9.941], [0.121, 3.906, 9.18], [8.699, 10.322, 8.055], [7.564, 8.232, 9.26], [7.039, 4.212, 12.952], [6.134, 6.878, 12.596], [0.32, 6.525, 9.48], [1.61, 1.784, 9.692], [2.088, 3.343, 7.545], [9.637, 3.389, 13.452], [8.617, 9.533, 9.442], [4.79, 3.022, 9.294], [8.557, 3.462, 10.93], [2.487, 10.059, 16.908], [5.295, 6.881, 6.576], [0.745, 4.002, 20.103], [7.738, 0.57, 23.768], [7.41, 9.32, 21.954], [4.892, 5.77, 19.547], [10.143, 2.128, 19.642], [0.935, 7.659, 20.018], [10.179, 0.575, 23.717], [4.882, 9.327, 21.758], [0.818, 5.396, 17.942], [3.561, 1.229, 16.574], [1.048, 4.07, 22.243], [2.487, 4.069, 23.77], [4.929, 7.575, 23.716], [8.884, 5.82, 23.343], [8.071, 0.765, 16.228], [7.738, 4.07, 23.772], [2.161, 2.32, 21.955], [9.608, 9.38, 19.619], [7.818, 7.028, 18.187], [0.877, 10.487, 14.059], [7.052, 0.446, 17.788], [5.786, 0.503, 19.977], [2.488, 0.569, 23.769], [3.188, 2.158, 18.424], [3.679, 8.954, 18.965], [0.166, 9.196, 18.027], [7.41, 2.322, 21.956], [3.633, 5.82, 23.344], [3.634, 9.319, 23.343], [6.298, 4.072, 22.244], [8.907, 7.422, 19.843], [9.661, 4.507, 16.849], [10.338, 5.909, 19.671], [2.16, 9.32, 21.955], [1.95, 7.475, 16.338], [5.055, 2.71, 15.795], [10.048, 8.254, 14.66], [6.065, 4.137, 20.173], [7.976, 1.61, 12.65], [6.387, 2.393, 18.232], [0.694, 0.562, 20.089], [3.476, 4.08, 20.276], [4.839, 2.567, 19.643], [1.047, 0.57, 22.244], [8.884, 2.321, 23.345], [10.179, 4.076, 23.713], [10.133, 2.328, 21.759], [8.775, 5.068, 18.706], [7.739, 7.57, 23.769], [1.048, 7.571, 22.241], [8.884, 9.32, 23.344], [2.488, 7.569, 23.767], [10.132, 9.33, 21.758], [10.132, 5.829, 21.758], [6.105, 3.861, 16.926], [10.339, 2.763, 17.748], [8.706, 0.773, 19.309], [2.444, 4.264, 18.613], [2.16, 5.819, 21.955], [2.048, 8.316, 18.181], [6.298, 7.57, 22.243], [3.079, 6.276, 18.849], [6.297, 0.57, 22.243], [5.978, 7.571, 20.051], [7.411, 5.82, 21.957], [10.179, 7.576, 23.714], [6.166, 6.003, 17.804], [3.633, 2.32, 23.345], [4.883, 2.326, 21.761], [4.928, 4.074, 23.716], [4.929, 0.572, 23.715], [4.882, 5.829, 21.76], [4.429, 4.274, 18.03], [0.217, 5.265, 15.076], [4.558, 4.949, 12.05], [3.789, 8.774, 15.178], [2.225, 4.97, 10.462], [0.546, 4.56, 13.361], [8.961, 7.243, 11.36], [0.056, 0.564, 16.37], [1.933, 2.119, 15.638], [7.909, 4.076, 16.132], [5.122, 9.26, 19.882], [9.23, 6.7, 16.805], [2.221, 1.353, 13.996], [3.773, 0.548, 14.513], [0.281, 7.02, 15.766], [7.758, 9.062, 18.3], [5.333, 0.05, 16.807], [6.27, 0.898, 14.463]]}, "structure_after_r2SCAN": {"cell_angstrom": [10.5, 10.5, 29.0], "elements": "O Si O Si O O O Si Si Si Si O O O O O O O Si O O O O O O O O Si Si O O O Si Si Si Si O O O O O Si O Si Si O O Si O O O Si Si Si O O Si O O O O O O O O O O Si Si O O Si O O O Hf Hf O O O O Hf Hf O O Hf O O O Hf Hf O Hf O O O O O O Hf Hf Hf O Hf Hf O O O O O O O O O Hf Hf Hf O O O O Hf Hf O O O Hf O O Hf O Hf Hf O Hf O O O O Hf O O O O O O O Sr O Ga Sr Sr O O Ga O Ga O Ga O O Sr", "tags": "000111001000100001110011001000101100001100001110000111111100111110111110122111221122221221111121112222111211111111122221222222111121212122122222111111111111111111", "positions_angstrom": [[5.39, 8.342, 5.862], [2.246, 3.444, 5.946], [2.34, 6.485, 7.93], [2.334, 8.665, 11.578], [10.434, 5.277, 11.662], [5.871, 9.322, 13.178], [1.194, 2.421, 5.228], [0.856, 8.887, 6.444], [7.389, 3.951, 9.945], [4.861, 2.137, 6.56], [2.404, 6.354, 6.301], [0.125, 1.775, 7.553], [9.898, 8.92, 10.098], [1.341, 10.381, 6.007], [5.27, 7.155, 8.178], [6.27, 3.005, 6.572], [5.158, 4.375, 8.421], [3.818, 3.074, 10.56], [1.387, 1.114, 11.096], [6.854, 5.338, 10.666], [3.773, 2.955, 5.653], [7.704, 4.504, 8.456], [9.17, 9.656, 12.711], [2.34, 4.394, 12.988], [3.962, 6.274, 5.932], [1.108, 8.76, 8.042], [2.471, 7.876, 10.19], [6.443, 4.4, 7.425], [5.823, 9.786, 6.476], [7.312, 9.922, 5.887], [7.908, 0.014, 10.529], [1.628, 7.661, 5.706], [6.113, 5.28, 12.12], [8.374, 3.208, 12.516], [0.986, 2.712, 8.533], [5.941, 8.342, 9.033], [6.418, 5.698, 6.433], [5.719, 9.681, 8.104], [2.221, 10.226, 11.226], [1.002, 8.278, 12.447], [4.353, 1.982, 8.111], [0.433, 1.247, 6.05], [5.031, 0.62, 6.002], [8.786, 10.09, 6.439], [0.08, 9.219, 13.456], [5.365, 8.441, 10.544], [3.642, 8.203, 12.466], [1.553, 7.498, 8.943], [9.752, 8.802, 6.176], [9.444, 0.815, 5.588], [1.853, 4.984, 5.611], [3.162, 4.213, 11.596], [0.65, 5.09, 10.208], [5.301, 8.269, 12.171], [10.277, 1.044, 11.289], [1.98, 2.057, 12.252], [8.858, 0.45, 11.757], [6.294, 2.748, 9.93], [0.121, 3.906, 9.18], [8.699, 10.322, 8.055], [7.561, 8.212, 9.238], [7.068, 4.186, 12.928], [6.128, 6.848, 12.572], [0.334, 6.519, 9.482], [1.639, 1.763, 9.65], [2.088, 3.343, 7.545], [9.67, 3.351, 13.416], [8.613, 9.506, 9.424], [4.798, 3.016, 9.289], [8.576, 3.445, 10.904], [2.502, 10.053, 16.79], [5.295, 6.881, 6.576], [0.752, 4.01, 19.929], [7.742, 0.58, 23.594], [7.414, 9.33, 21.781], [4.874, 5.772, 19.382], [10.138, 2.131, 19.483], [0.94, 7.65, 19.858], [10.183, 0.585, 23.543], [4.885, 9.336, 21.585], [0.797, 5.415, 17.776], [3.565, 1.22, 16.455], [1.052, 4.08, 22.07], [2.491, 4.078, 23.596], [4.932, 7.584, 23.543], [8.888, 5.83, 23.17], [8.079, 0.779, 16.097], [7.742, 4.08, 23.598], [2.165, 2.33, 21.782], [9.605, 9.374, 19.456], [7.785, 7.038, 18.063], [0.879, 10.502, 13.956], [7.063, 0.456, 17.654], [5.8, 0.514, 19.805], [2.492, 0.579, 23.596], [3.182, 2.167, 18.279], [3.644, 8.965, 18.89], [0.162, 9.156, 17.87], [7.414, 2.331, 21.783], [3.636, 5.829, 23.171], [3.637, 9.328, 23.17], [6.302, 4.081, 22.071], [8.908, 7.428, 19.695], [9.62, 4.502, 16.71], [10.323, 5.915, 19.508], [2.164, 9.33, 21.781], [1.976, 7.48, 16.198], [5.05, 2.703, 15.64], [10.062, 8.265, 14.607], [6.065, 4.149, 19.997], [8.002, 1.591, 12.606], [6.383, 2.397, 18.062], [0.697, 0.573, 19.904], [3.474, 4.104, 20.107], [4.842, 2.58, 19.478], [1.051, 0.58, 22.07], [8.888, 2.33, 23.171], [10.183, 4.085, 23.54], [10.137, 2.337, 21.586], [8.752, 5.07, 18.562], [7.743, 7.58, 23.595], [1.052, 7.58, 22.068], [8.887, 9.33, 23.17], [2.492, 7.578, 23.594], [10.136, 9.339, 21.584], [10.135, 5.839, 21.584], [6.084, 3.868, 16.762], [10.327, 2.772, 17.589], [8.712, 0.776, 19.144], [2.432, 4.264, 18.447], [2.164, 5.828, 21.781], [2.059, 8.292, 18.058], [6.301, 7.58, 22.07], [3.071, 6.28, 18.652], [6.301, 0.579, 22.069], [5.989, 7.574, 19.866], [7.414, 5.829, 21.784], [10.183, 7.585, 23.541], [6.148, 6.0, 17.642], [3.637, 2.329, 23.172], [4.887, 2.336, 21.587], [4.932, 4.084, 23.543], [4.933, 0.581, 23.542], [4.885, 5.838, 21.586], [4.424, 4.266, 17.876], [0.202, 5.279, 14.996], [4.577, 4.896, 12.06], [3.852, 8.756, 15.119], [2.239, 4.952, 10.462], [0.562, 4.541, 13.326], [8.958, 7.224, 11.375], [0.063, 0.561, 16.265], [1.944, 2.128, 15.54], [7.882, 4.105, 15.958], [5.14, 9.272, 19.713], [9.202, 6.712, 16.688], [2.23, 1.353, 13.908], [3.771, 0.52, 14.401], [0.288, 7.022, 15.711], [7.755, 9.067, 18.153], [5.339, 0.031, 16.681], [6.264, 0.896, 14.352]]}, "run_times": ["melt and quench of 2 cells with the learned potential PET-MAD, 64 runs (162 atoms): 2,303 to 5,479 s each on 4 vCPUs (AMD EPYC, Intel Xeon).", "r²SCAN relaxation, 128 runs (162 atoms): 106 to 926 s each on 16 vCPUs (AMD EPYC, Intel Xeon).", "HSE06 single point, 4 runs (162 atoms): 407 to 569 s each on 16 vCPUs (AMD EPYC)."]}